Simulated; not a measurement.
{"formula": "Y6Sb3AsSe2", "space_group": "C2/m", "property": "Bader charges", "method": {"name": "r²SCAN+rVV10, with Bader's analysis of the density", "program": "our DFT code", "known_error": "In our tests on over 100 crystals, our DFT code's and VASP's mean charges of an element differed by 0.01 e in the median, and by about 0.3 e at most, in perchlorates, where our DFT code's match a calculation with all the electrons."}, "notes": ["A Bader charge is not an oxidation state: in a salt it's usually smaller, and in an alloy it also counts how the atoms share the space.", "Our own script averages the atoms' charges, and gives any maximum of the density on a bond between two like atoms of a non-metal or metalloid to those atoms.", "Electrons between the atoms, as in an electride, count as an atom's unless the density has a maximum there.", "The values leave out spin–orbit coupling."], "values": {"mean_charges_e": {"Y": 1.74, "Sb": -1.8, "As": -1.96, "Se": -1.55}, "mean_basin_volumes_Å3": {"Y": 16.4, "Sb": 40.1, "As": 34.9, "Se": 33.3}}, "structure": {"cell": {"a": 7.318, "b": 12.677, "c": 7.319, "beta": 109.46}, "sites": [["Y", "4i", 0.2535, 0, 0.7399], ["Y", "8j", 0.2426, 0.3366, 0.7379], ["Sb", "2a", 0, 0, 0], ["Sb", "4g", 0, 0.3309, 0], ["As", "2d", 0, 0.5, 0.5], ["Se", "4h", 0, 0.166, 0.5]], "relaxed_in": "r²SCAN+rVV10", "starting_structure": "a calculated one from the Alexandria database"}, "ground_state": {"method": "r²SCAN+rVV10", "program": "our DFT code", "energy_above_hull_meV_per_atom": 17, "magnetic_order": "none"}, "run_times": {"this_property": ["Our DFT code, r²SCAN+rVV10 single point with Bader charges (12 atoms, 288 k-points): 26 s on 16 vCPUs (AMD EPYC)."]}}